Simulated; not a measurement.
{"formula": "Y2Zn", "space_group": "Pnma", "property": "electric field gradients and quadrupole couplings", "method": {"name": "r²SCAN", "program": "dft", "known_error": "In our tests on 74 crystals, 83 quadrupole couplings of various elements lay typically 10% from the measured ones, and within 25% four times in five, though small ones can be far off."}, "notes": ["The gradients are for atoms at rest. Vzz is the tensor's principal value of largest size. A coupling is the size of eQVzz/h, for the isotope's tabulated quadrupole moment Q (Stone, IAEA, INDC(NDS)-0833, 2021). A site's number counts its element's sites in the structure's order."], "caution": "Some of these results are doubtful; see the notes after them.", "structure": {"cell": {"a": 6.851, "b": 5.018, "c": 9.035}, "sites": [["Y", "4c", 0.0149, 0.25, 0.1886], ["Y", "4c", 0.1639, 0.25, 0.5785], ["Zn", "4c", 0.2326, 0.25, 0.9008]], "relaxed_in": "r²SCAN", "starting_structure": "a calculated one from the Open Quantum Materials Database"}, "values": {"sites": {"Y1": {"Vzz_1e21_V_per_m2": -1.8, "asymmetry": 0.95}, "Y2": {"Vzz_1e21_V_per_m2": 2.73, "asymmetry": 0.02}, "Zn": {"Vzz_1e21_V_per_m2": -2.44, "asymmetry": 0.9, "Vzz_axis": "along b", "isotope": "67Zn", "quadrupole_coupling_size_MHz": 7.21, "highest_NQR_line_MHz": 1.94}}}, "ground_state": {"method": "r²SCAN", "program": "dft", "energy_above_hull_meV_per_atom": 0, "magnetic_order": "none"}, "notes_on_the_results": {"notes": ["At Y1 and Y2, a coarser mesh of k-points may change the gradient by up to a quarter, or by 0.04 × 10²¹ V/m² where it is small.", "Where the asymmetry is near 1, Vzz's sign and axis say little."]}, "run_times": {"this_property": ["r²SCAN single point with electric field gradients, 2 runs (12 atoms): 11 s (280 k-points) and 15 s (630 k-points) on 16 vCPUs (AMD EPYC)."]}}